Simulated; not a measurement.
{"formula": "Sr2Cu4GaSn3", "space_group": "P-4m2", "property": "optical response and colour of a metal", "method": {"name": "r²SCAN", "program": "dft", "known_error": "In our tests on 21 metals, its reflectance near 633 nm missed the measured one by 4 percentage points in the median, but by 19 to 28 in copper, TiN and AuAl₂, and in an earlier test by 38 in VN."}, "notes": ["The spectrum is that of independent particles, without local fields or spin–orbit coupling. The free electrons' damping isn't calculated, but taken as 0.1 eV. The transitions between bands are smeared by 0.1 eV, and their lifetimes, which would smooth peaks and dips, are left out.", "A reflectance is a flat surface's at normal incidence, and the colour is that of its mirror reflection in daylight. They and ε are means over polarisations. The film is free-standing and has that mean ε, and the sunlight is AM1.5G. The sphere is far smaller than the wavelength, and a value for a range is a mean over photon energy. The dip is the lowest clear local minimum from 390 to 750 nm, and its place is only rough.", "r²SCAN puts the filled d bands of Cu too high, so any transitions from them begin too low, in a true metal by some tenths of an eV.", "The lowest plasmon is taken as the first energy at which ε₁ rises through zero with an ε₂ under 2, or under 5 if that zero is sharp. The strongest peak of energy loss can lie far higher. Over 8 eV ε₁ often grazes zero, so the plasmon can be many eV wide, and another zero could have counted. Its energy hasn't been tested against measurement."], "structure": {"cell": {"a": 4.453, "c": 10.7}, "sites": [["Sr", "2g", 0, 0.5, 0.2483], ["Cu", "1a", 0, 0, 0], ["Cu", "1b", 0.5, 0.5, 0], ["Cu", "2g", 0, 0.5, 0.6268], ["Ga", "1c", 0.5, 0.5, 0.5], ["Sn", "1d", 0, 0, 0.5], ["Sn", "2g", 0, 0.5, 0.8724]], "relaxed_in": "r²SCAN", "starting_structure": "a calculated one from the Alexandria database"}, "values": {"unscreened_plasma_energy_of_free_electrons_eV": 5.54, "least_unscreened_plasma_energy_over_polarisations_eV": 5.05, "polarisation_of_plasmon_and_onset": "across c", "lowest_plasmon_eV": 12.52, "interband_onset_eV": null, "reflectance_percent": {"450 nm": 37, "550 nm": 57, "633 nm": 65, "650 nm": 66}, "permittivity_at_633_nm": {"ε1": -8.6, "ε2": 10}, "dip_in_reflectance": {"wavelength_nm": 470, "reflectance_percent": 36}, "interband_ε2": {"0.5 eV": 46, "0.75 eV": 34, "1 eV": 20, "1.25 eV": 20, "1.5 eV": 20, "2 eV": 9.6, "3 eV": 8.5, "5 eV": 5.9}, "plasmonic_quality_−ε1/ε2_at_633_nm": 0.83, "colour_CIELAB": {"L*": 80, "a*": 2, "b*": 20, "C*": 21}, "sunlight_absorbed_by_an_opaque_piece_percent": 35, "daylight_through_a_10_nm_film_percent": 44, "width_of_hyperbolic_range_eV": 0.0, "absorption_of_a_small_sphere_in_water_um2_per_um3": {"400 to 700 nm": 27, "700 to 1350 nm": 5.3}, "mean_interband_ε2_from_800_to_2500_nm": 26}, "ground_state": {"method": "r²SCAN", "program": "dft", "energy_above_hull_meV_per_atom": 42, "magnetic_order": "none"}, "notes_on_the_results": {"notes": ["The free electrons' plasma energy is 5.54 eV (5.8 across c and 5.0 along c). The plasmon is given for light polarised across c, where the crystal conducts best. That polarisation's ε₁ first rises through zero at 2.59 eV, but with an ε₂ of 9.2 that is too damped to count as a plasmon. The lowest zero that is sharp, or has little loss, is the plasmon at 12.52 eV. By axis, the lowest plasmons are: none under 8 eV (a zero at 2.59 eV is too damped) across c and 2.62 eV along c.", "Up to 8 eV, the mean ε₂ of the transitions between bands has a local peak of 11 at 3.7 eV. For light polarised across c, the ε₂ of the transitions between bands is already over 1 at 0.3 eV, the lowest energy that is looked at, so no onset is given. A clear window, in which it stays under 1 just above the plasmon, is looked for only where the plasmon lies under 5 eV.", "Between 0.5 and 5 eV, a small sphere of it in water absorbs with its most prominent peak at 2.44 eV, where its cross-section for each volume is 43 μm² per μm³ and ε is −2.7 + 3.9i. By 5 eV that cross-section has risen further, to 91. The sphere's plasmon needs ε₁ near −3.5 and a small ε₂.", "From 2.63 eV to 4.06 eV, ε₁ is negative for one polarisation and positive for another. But to count as hyperbolic it has to be larger in size than ε₂ in both, and no such range is 0.05 eV wide. Within that stretch it comes nearest at 3.76 eV, where ε is −1.9 + 10i across c and 2.0 + 11i along c."]}, "run_times": {"this_property": ["r²SCAN single point with independent-particle optics (10 atoms, 294 k-points, 147-point k-mesh for the optics, 149 bands, k·p interpolation between the k-points): 1.9 min on 4 vCPUs (AMD EPYC)."]}}